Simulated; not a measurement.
{"formula": "Sc3ZrCu4", "space_group": "P4/mmm", "property": "surface energy and work function", "of": {"face": "(0 0 1)", "terminations": ["Sc, with Cu at 1.61 Å, Sc at 3.23 Å, Cu at 4.84 Å and Zr at 6.52 Å beneath it as cut", "Cu, with Sc at 1.62 Å, Cu at 3.23 Å and Zr at 4.90 Å beneath it as cut"]}, "method": {"name": "r²SCAN on a slab", "program": "dft", "known_error": "In our r²SCAN tests on four faces of Fe and Ni, work functions were 0.25 to 1.0 eV too low, and Fe's mean surface energy matched measurement; other magnets' are untested."}, "notes": ["The slab was started in the crystal's magnetic order, and no other was tried at the face.", "The surface stress is rough: in our test on one face of a metal, it went from 0.8 to 1.9 N/m with the mesh and the thickness.", "The moments are sizes, for each element's outermost atoms, however deep those lie. Each is within a sphere whose radius is about 0.4 of its atom's shortest bond, so a change in that bond at the face changes the value by that alone.", "The cut breaks 38.2 Sc–Cu (2.80 Å), 9.6 Cu–Cu (3.22 Å) and 9.6 Sc–Sc (3.23 Å) bonds per nm², for the two new faces together.", "The slab's two sides differ, so its energy and stress are their means, and any pair of numbers is in the order of the terminations.", "The slab is bare and stoichiometric. A learned potential (PET-OMat) chose its cut and starting positions, from which r²SCAN relaxed it, with its middle held. A reconstruction may have been missed, and no other thickness was tried.", "The remaining notes are on the crystal's structure and ground state.", "r²SCAN can give a metal moments that are too large, or that the real one lacks, and can choose the wrong order."], "caution": "The crystal's structure or ground state is in some doubt; see the notes after the results.", "values": {"mean_surface_energy_J_per_m2": 1.76, "work_function_eV": [3.43, 4.27], "mean_tensile_surface_stress_averaged_over_directions_N_per_m": 1.0, "outer_atoms_move_out_from_slab_middle_A": [{"Sc": -0.09}, {"Cu": -0.1}], "moment_within_spheres_of_topmost_atoms_μB": [{"Zr": 0.37}, {"Zr": 0.37}], "their_moment_within_spheres_in_the_crystal_μB": [{"Zr": 0.38}, {"Zr": 0.38}]}, "structure": {"cell": {"a": 3.235, "c": 13.03}, "sites": [["Sc", "1a", 0, 0, 0], ["Sc", "2g", 0, 0, 0.2481], ["Zr", "1b", 0, 0, 0.5], ["Cu", "2h", 0.5, 0.5, 0.1237], ["Cu", "2h", 0.5, 0.5, 0.3717]], "relaxed_in": "r²SCAN", "starting_structure": "a calculated one from the Alexandria database", "slab": {"atoms": 8, "thickness_A": 13.0, "surface_cell": {"a": 3.23, "b": 3.23, "gamma": 90.0}}}, "ground_state": {"method": "r²SCAN", "program": "dft", "energy_above_hull_meV_per_atom": 17, "magnetic_order": "ferromagnetic", "kind_of_order_is_decided_in_this_method": false}, "notes_on_the_results": {"notes": ["Another cut of this face gives 1.72 J/m², as the mean of its two sides.", "The remaining notes are on the crystal's structure and ground state.", "The magnetic order is undecided, since the lowest states are too close to rank with confidence."]}, "run_times": {"this_property": ["The learned potential PET-OMat, first guess at the structure, which DFT may not use (8 atoms): 8 s on 4 vCPUs (AMD EPYC).", "The learned potential PET-OMat, screening and relaxations of candidate slabs, 3 runs (at most 96 atoms): from 35 s (1 face) to 3.4 min (15 faces) on 16 vCPUs (AMD EPYC), summing to 4.8 min.", "r²SCAN relaxation in a fixed cell, 5 runs (spin-polarised, cell with vacuum): from 38 s (8 atoms, 144 k-points, 4 steps) to 5.4 min (32 atoms, 36 k-points, 6 steps) on 16 vCPUs (Intel Xeon), summing to 13 min.", "r²SCAN single point, 6 runs (spin-polarised): from 15 s (8 atoms, 1,445 k-points) to 4.0 min (32 atoms, 85 k-points, cell with vacuum) on 16 vCPUs, summing to 12 min.", "r²SCAN single point, 2 runs (8 atoms, 289 k-points, spin-polarised, cell with vacuum): 1.8 to 2.5 min each on 4 vCPUs (Intel Xeon).", "Together these used 8.3 vCPU-hours.", "These runs were for 5 cuts of its faces together."]}}